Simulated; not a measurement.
{"formula": "TlBiS2", "space_group": "R-3m", "property": "point defect", "of": {"defect": "Sn on Bi's site"}, "method": {"name": "HSE06 supercell at one k-point, with the atoms held where r²SCAN+rVV10 left them after a search in PBEsol, and corrected for its size", "program": "VASP 6.6.1, with our DFT code for the band gap and the permittivities, our DFT code for the step to the valence-band top, and pydefect 0.10.1 for the correction", "known_error": "Twenty donors' levels were 0.13 eV from measured ones on average, but the eight deeper than 0.1 eV were 0.3 off and the worst 1.2. Any check of this hybrid's levels against measurement, here or in the notes, used r²SCAN's step from the supercell's highest filled level to the valence-band top. None was repeated with the hybrid's own step, which is used here. That step is calculated in our DFT code, and is taken to be the same in VASP."}, "notes": ["Charges from +3 to −1 were calculated, in a supercell of 48 atoms whose images lie 11.3 Å apart. There, at one mean-value k-point, away from Γ, VASP relaxed 14 defect structures with PBEsol, and then, with r²SCAN+rVV10, the best at each charge that the defect held. A relaxation stops, often at its first step in the second functional, once it is predicted to gain under 4 meV more in the first or 8 meV in the second, and that gain is counted. One that runs out of steps may have up to 50 meV left. The size correction (after Kumagai and Oba) uses a static permittivity of 63 to 101 by axis.", "Only the nearest neighbours are listed, so longer bonds may be left out.", "The remaining notes are on the crystal's structure and ground state.", "The ground state's two gaps alone don't show whether spin–orbit coupling has inverted the bands.", "Without spin–orbit coupling, the gap in r²SCAN+rVV10 of a compound of Pb, Bi or Po can be far wider than the real one, as it is in PbTe and Bi₂Te₃.", "With spin–orbit coupling a gap in r²SCAN+rVV10 is usually too narrow, unless the bands are inverted, so it needn't be nearer the real one than the gap without."], "structure": {"cell": {"a": 4.095, "c": 22.098}, "sites": [["Tl", "3a", 0, 0, 0], ["Bi", "3b", 0, 0, 0.5], ["S", "6c", 0, 0, 0.2376]], "relaxed_in": "r²SCAN+rVV10", "starting_structure": "a measured one from the Crystallography Open Database"}, "values": {"host_band_gap_eV": 0.83, "stable_charges": [1, -1], "transition_levels": [{"charges": "+1/-1", "above_valence_band_eV": 0.57, "below_conduction_band_eV": 0.26}]}, "ground_state": {"method": "r²SCAN+rVV10", "program": "our DFT code", "energy_above_hull_meV_per_atom": 0, "magnetic_order": "none"}, "notes_on_the_results": {"notes": ["VASP then ran HSE06 on three of the defect's structures and on the perfect cell, with the atoms held. Those are the states that were stable in r²SCAN or might become so, and the hybrid hasn't tested any other charge. The valence-band top is the perfect cell's highest level, moved by HSE06's own step from its k-point to the true top, and the gap of 0.8 eV is HSE06's by our DFT code. These values leave out spin–orbit coupling, which narrows the ground state's gap by 0.52 eV. The step from the perfect cell's highest filled level to the valence-band top is 0.60 eV, by two HSE06 runs in our DFT code on r²SCAN+rVV10's structures: the perfect supercell at its one k-point, and the crystal's own cell on a k-mesh. Having only one k-point shifts that level, usually downwards through the exact exchange, and counting the step from it cancels that error.", "As the Fermi level rises through the gap, the defect's charge goes from +1 to −1. (+1/−1) lies 0.57 eV above the valence-band top and 0.26 eV below the conduction-band bottom. It takes more than one electron at once (negative U), and there the charge 0 lies 0.23 eV higher.", "Counting from the valence-band top, the study from r²SCAN+rVV10's energies, in the same gap, has (+1/−1) at 0.55 eV.", "At a charge of −1, it has 6 S at 2.88 Å, where Bi had 6 S at 2.84 Å. At a charge of +1, it has 6 S at 2.62 Å, where Bi had 6 S at 2.84 Å."]}, "run_times": {"this_property": ["Our DFT code, r²SCAN single point, 2 runs (4 atoms): 3 s (100 k-points) and 3 s (392 k-points) on 4 vCPUs (AMD EPYC).", "Our DFT code, r²SCAN single point with band energies, 2 runs (4 atoms, 256 k-points): 3 s (bands at 14 k-points) and 5 s (bands at 150 k-points) on 4 vCPUs (AMD EPYC).", "Our DFT code, HSE06 single point with band energies (4 atoms, 196 k-points, bands at 1 k-point): 44 s on 16 vCPUs (Intel Xeon).", "Our DFT code, r²SCAN single point with band energies (4 atoms, 196 k-points, bands at 4 k-points): 7 s on 4 vCPUs (Intel Xeon).", "Our DFT code, r²SCAN DFPT Γ-point phonons, permittivity and Born charges with their ground state (4 atoms, 392 k-points, further k-points of its own for the field's response): 30 s on 16 vCPUs (Intel Xeon).", "Our DFT code, r²SCAN DFPT Γ-point phonons with their ground state (4 atoms, 1,728 k-points): 38 s on 16 vCPUs (Intel Xeon).", "pydefect, finite-size charge corrections, 17 runs: 2 to 5 s each on 4 vCPUs, summing to 45 s.", "Our DFT code, HSE06 single point of the perfect supercell for the step to the valence-band top (48 atoms, 1 k-point): 34 s on 16 vCPUs (Intel Xeon).", "Our DFT code, HSE06 single point with band edges for the step to the valence-band top (4 atoms, 196 k-points): 28 s on 16 vCPUs (Intel Xeon).", "Its runs, timed or not, include those on the perfect crystal, and the semilocal search for the defect's structures."]}}